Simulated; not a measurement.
{"formula": "Ba3(BO3)(PO4)", "space_group": "P6_3mc", "property": "surface energy and band edges", "of": {"face": "(1 0 -1 2)", "terminations": ["Ba (out of BaO), with BaO (out of Ba3O) at 0.36 Å and O at 0.65 Å beneath it as cut", "2 Ba (out of Ba3O), with O (out of BaO) at 0.36 Å and O at 1.32 Å beneath it as cut"]}, "method": {"name": "r²SCAN on a slab", "program": "dft"}, "notes": ["Those differ slightly, which adds to the error of any difference between the runs, and can by itself fail a check.", "The cut isn't flat, but goes round some atoms.", "The cut breaks 22.7 Ba–O (2.54 to 3.19 Å) bonds per nm², for the two new faces together.", "The slab's two sides differ, so its energy and stress are their means, and any pair of numbers is in the order of the terminations.", "The slab is bare and stoichiometric. A learned potential (PET-OMat) chose its cut and starting positions, from which r²SCAN relaxed it, with its middle held.", "The remaining notes are on the crystal's structure and ground state.", "The gap in r²SCAN is typically 20 to 30% too narrow, by our tests."], "caution": "Some of these results are doubtful; see the notes after them.", "values": {"mean_surface_energy_J_per_m2": null, "ionisation_energy_eV": null, "electron_affinity_eV": null}, "structure": {"cell": {"a": 5.521, "c": 14.723}, "sites": [["Ba", "2a", 0, 0, 0], ["Ba", "2b", "1/3", "2/3", 0.1213], ["Ba", "2b", "1/3", "2/3", 0.8374], ["B", "2b", "1/3", "2/3", 0.4787], ["P", "2a", 0, 0, 0.2231], ["O", "2a", 0, 0, 0.3276], ["O", "6c", 0.1511, 0.8489, 0.6866], ["O", "6c", 0.4786, 0.5214, 0.478]], "relaxed_in": "r²SCAN", "starting_structure": "a calculated one from the Materials Project", "slab": {"atoms": 72, "thickness_A": 12.0, "surface_cell": {"a": 5.52, "b": 17.56, "gamma": 90.0}}}, "ground_state": {"method": "r²SCAN", "program": "dft", "energy_above_hull_meV_per_atom": 29, "magnetic_order": "none"}, "notes_on_the_results": {"notes": ["More than 3.5 Å below the face, neighbouring atoms move 1.7 Å against each other as the slab relaxes, so it may no longer be a piece of this crystal. So its figures are unreliable, and none is given as a value."], "on_the_method": {"known_error": "None applies, since it gives no value."}}, "run_times": {"this_property": ["The learned potential PET-OMat, first guess at the structure, which DFT may not use (24 atoms): 8 s on 4 vCPUs (Intel Xeon).", "The learned potential PET-OMat, screening and relaxations of candidate slabs, 5 runs: from 3.9 min (at most 128 atoms, 1 face) to 17 min (at most 128 atoms, 11 faces) on 16 vCPUs, summing to 36 min.", "r²SCAN single point, 2 runs (48 atoms, cell with vacuum): 39 s (16 k-points) and 1.7 min (100 k-points) on 16 vCPUs (AMD EPYC).", "r²SCAN single point, 6 runs (24 atoms): from 17 s (32 k-points) to 2.6 min (108 k-points) on 4 vCPUs (AMD EPYC), summing to 9.6 min.", "r²SCAN single point, 16 runs: from 26 s (24 atoms, 500 k-points) to 11 min (120 atoms, 40 k-points, cell with vacuum) on 16 vCPUs (AMD EPYC), summing to 77 min.", "r²SCAN relaxation in a fixed cell, 5 runs (cell with vacuum): from 1.8 min (72 atoms, 3 k-points, 10 steps) to 10 min (120 atoms, 21 k-points, 12 steps) on 16 vCPUs (AMD EPYC), summing to 21 min.", "r²SCAN single point with band energies (120 atoms, 40 k-points, bands at 18 k-points, cell with vacuum): 21 min on 16 vCPUs (AMD EPYC).", "r²SCAN single point with band energies (24 atoms, 32 k-points, bands at 1 k-point): 25 s on 4 vCPUs (AMD EPYC).", "HSE06 single point with band energies (24 atoms, 32 k-points, bands at 2 k-points): 46 s on 16 vCPUs (AMD EPYC).", "Together these used 43 vCPU-hours.", "These runs were for 5 cuts of its faces together."]}}